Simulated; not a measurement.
{"series": "Trapped holes in amorphous Ga–Zn oxide (Ga:Zn = 1:2)", "what_changes": "the site", "about": "These values are gathered from the members' own records, and the series may have further members that aren't given here. A pair of members is compared in the methods that have both. The methods disagree on it if two put it in opposite orders, each by more than any stated margin, and it's otherwise too close to tell if one is within that margin. Signs are counted likewise. A percentage is null where the mean size is within the margin. Agreement between methods doesn't show that they're right.", "quantities": [{"quantity": "the level (+2/0) from the conduction edge, in eV", "methods_and_checks": ["Plane-wave PAW DFT in our DFT code, in periodic amorphous cells of about 72 metal atoms that a learned potential quenched and r²SCAN relaxed. r²SCAN found the structures, and the hybrids are single points there. DD-PBE0 has 1/ε∞ of exact exchange, and HISS is a double range-separated hybrid. Each site is an O that was chosen for having the largest share of its cell's highest filled level in r²SCAN. \"HSE06, relaxed\" is no single point, but has each structure converged again in HSE06. At each charge DFT relaxed starting structures about the site. Where a first round of those gave a form of the wanted sort, with an even number of electrons, a learned potential proposed more. The lowest form of that sort was taken, which needn't be the lowest in the cell. Where hops were searched, it then settled, step by step, into any lower minimum that it reaches with its charge kept, either over less than 0.2 eV or, if that minimum is no hop away, by a way no higher than its lowest hop. The film wasn't annealed about it. No atom comes or goes, and charge 0 is the perfect film. At +2 two O are bonded, as a peroxide. The first starts lay within about 3.5 Å of the chosen O, and were followed wherever they relaxed to. At +1 one hole is trapped, within 4.2 Å of the chosen O, and may lie on other atoms. A single hole counts as trapped if two atoms have at least 0.45 of its spin in r²SCAN, by Hirshfeld's moments. r²SCAN tends to spread a hole, and to distort the film too little about it. It may find none where a hybrid would, and the hybrids' single points may bind one too weakly. That, or a missed form, would make the correlation energy U too low. So a hole was also relaxed in HSE06 directly, with the metals pushed back from one O near the defect, and the spin set there. It began from r²SCAN's lowest minimum, or from the form with no hole, and r²SCAN's starts may include its result. In \"HSE06, relaxed\", levels and comparisons between sites take the lower of the two forms, unless that hole went over 4.2 Å away. Where it's over 0.1 eV the lower, those comparisons leave out the other methods' values that involve this charge, as a film's means always do. They leave out those values in every method where HSE06's hole didn't stay at the defect, and r²SCAN's lies over 0.2 eV above one that spread or went elsewhere. A formation energy has the Fermi level at the same method's conduction edge and has Kumagai and Oba's correction for a charge's images. A level (q/q′) is the Fermi level at which those charges' lowest forms tie. Unless they say otherwise, levels are counted from the same method's conduction edge in the perfect cell, with its atoms at rest, so a positive one is in the band. The valence edge is that cell's highest filled level, and a level under it means that the holes would rather be in the band. Two charges' forms may lie at different places, and what is calculated from both then includes the energy of that move. A site that has no such form, as one that traps nothing, has no value. At 30 sites of ten such defects in three compositions, r²SCAN's search was repeated with up to twice the starts and other random shakes. Of their 55 forms, 51 kept their energy within 0.05 eV. The other four differed by 0.3 to 0.5 eV (20 to 35% of r²SCAN's mean gap), two each way, so a search can miss a lower form. In cells four times as large, relaxed again in r²SCAN at the lower cutoff and with no new search, 55 formation energies moved by 0.13 eV, and 39 levels by 0.12 (root mean squares; both about 9% of that gap). Those of charged added O, of two holes and of two trapped electrons moved by up to 0.5. One lone hole spread further there. At the same structures, 16 r²SCAN levels differed in VASP by 0.04 eV, and 47 formation energies by 0.08 (root mean squares; 3 and 6% of that gap). From each method's conduction edge, 27 two-electron levels of added O, and of N, F or Cl in an O's place, lay on average 0.60 eV higher in r²SCAN than in the RPA with G₀W₀'s edge, and 0.42 higher in HSE06 (20 and 14% of G₀W₀'s gap). DD-PBE0's and HISS's differed from the RPA's by 2 and 4% of it (root mean squares). No energy or level of this defect in an amorphous film was compared with a measurement, so those and their trends with composition are unchecked. We found no sound measured energy of a peroxide of In, Ga or Zn. In crystals, the enthalpies of making Li₂O₂, SrO₂ and BaO₂ from their metals' oxides and O₂ were compared with measured ones, at 298 K and with r²SCAN's harmonic modes. HSE06's were too high by 0.29 eV for each added O (a root mean square; 49% of their size), which misses our bar of 0.2 eV, DD-PBE0's by 49%, HISS's by 41% and r²SCAN's by 27%. HSE06's changes between metals were off by 17% of the measured changes, within our bar of 50%. In crystalline β-Ga₂O₃ a spin resonance is put down to a hole that traps itself on one O, though that is disputed. r²SCAN's search found none there, which is a miss. HSE06's direct relaxation was added after that, and so doesn't count, but traps one, with its level 0.14 eV (3% of the gap) over the valence edge. HSE06's gap of amorphous InGaZnO₄ is 21% under measured ones, and DD-PBE0's and HISS's are 8 to 9% over."], "members": [{"member": "cell 1, site 110", "r²SCAN": -1.77, "HSE06": -2.02, "DD-PBE0": -2.54, "HISS": -2.46, "HSE06, relaxed": -2.02}, {"member": "cell 2, site 87", "r²SCAN": -1.67, "HSE06": -1.91, "DD-PBE0": -2.44, "HISS": -2.39, "HSE06, relaxed": -1.92}, {"member": "cell 3, site 87", "r²SCAN": -2.15, "HSE06": -2.45, "DD-PBE0": -2.97, "HISS": -2.85, "HSE06, relaxed": -2.46}, {"member": "cell 4, site 139", "r²SCAN": -1.91, "HSE06": -2.16, "DD-PBE0": -2.66, "HISS": -2.54, "HSE06, relaxed": -2.16}, {"member": "cell 5, site 147", "r²SCAN": -2.05, "HSE06": -2.36, "DD-PBE0": -2.9, "HISS": -2.84, "HSE06, relaxed": -2.35}, {"member": "cell 6, site 81", "r²SCAN": -2.15, "HSE06": -2.46, "DD-PBE0": -2.98, "HISS": -2.9, "HSE06, relaxed": -2.46}, {"member": "cell 7, site 98", "note": "Its defect led to a lower form of the cell.", "r²SCAN": -1.56, "HSE06": -1.79, "DD-PBE0": -2.27, "HISS": -2.06, "HSE06, relaxed": -1.79}], "agreement": {"margin": 0.05, "all methods": {"on_each_member's_sign": {"agree": 7, "disagree": 0}, "on_each_pair's_order": {"agree": 19, "disagree": 0, "too_close_to_tell": 2}}, "HSE06 against r²SCAN": {"on_each_member's_sign": {"agree": 7, "disagree": 0}, "on_each_pair's_order": {"agree": 20, "disagree": 0, "too_close_to_tell": 1}, "mean_difference": -0.27, "mean_absolute_difference_as_percent_of_the_mean_size": 14.3, "mean_absolute_difference_in_changes_between_members_as_percent_of_their_mean_size": 14.3}, "DD-PBE0 against r²SCAN": {"on_each_member's_sign": {"agree": 7, "disagree": 0}, "on_each_pair's_order": {"agree": 20, "disagree": 0, "too_close_to_tell": 1}, "mean_difference": -0.786, "mean_absolute_difference_as_percent_of_the_mean_size": 41.5, "mean_absolute_difference_in_changes_between_members_as_percent_of_their_mean_size": 20.9}, "HISS against r²SCAN": {"on_each_member's_sign": {"agree": 7, "disagree": 0}, "on_each_pair's_order": {"agree": 19, "disagree": 0, "too_close_to_tell": 2}, "mean_difference": -0.683, "mean_absolute_difference_as_percent_of_the_mean_size": 36.0, "mean_absolute_difference_in_changes_between_members_as_percent_of_their_mean_size": 37.9}, "HSE06, relaxed against r²SCAN": {"on_each_member's_sign": {"agree": 7, "disagree": 0}, "on_each_pair's_order": {"agree": 20, "disagree": 0, "too_close_to_tell": 1}, "mean_difference": -0.271, "mean_absolute_difference_as_percent_of_the_mean_size": 14.3, "mean_absolute_difference_in_changes_between_members_as_percent_of_their_mean_size": 13.6}}}, {"quantity": "the level (+2/+1) from the conduction edge, in eV", "methods_and_checks": ["Plane-wave PAW DFT in our DFT code, in periodic amorphous cells of about 72 metal atoms that a learned potential quenched and r²SCAN relaxed. r²SCAN found the structures, and the hybrids are single points there. DD-PBE0 has 1/ε∞ of exact exchange, and HISS is a double range-separated hybrid. Each site is an O that was chosen for having the largest share of its cell's highest filled level in r²SCAN. \"HSE06, relaxed\" is no single point, but has each structure converged again in HSE06. At each charge DFT relaxed starting structures about the site. Where a first round of those gave a form of the wanted sort, with an even number of electrons, a learned potential proposed more. The lowest form of that sort was taken, which needn't be the lowest in the cell. Where hops were searched, it then settled, step by step, into any lower minimum that it reaches with its charge kept, either over less than 0.2 eV or, if that minimum is no hop away, by a way no higher than its lowest hop. The film wasn't annealed about it. No atom comes or goes, and charge 0 is the perfect film. At +2 two O are bonded, as a peroxide. The first starts lay within about 3.5 Å of the chosen O, and were followed wherever they relaxed to. At +1 one hole is trapped, within 4.2 Å of the chosen O, and may lie on other atoms. A single hole counts as trapped if two atoms have at least 0.45 of its spin in r²SCAN, by Hirshfeld's moments. r²SCAN tends to spread a hole, and to distort the film too little about it. It may find none where a hybrid would, and the hybrids' single points may bind one too weakly. That, or a missed form, would make the correlation energy U too low. So a hole was also relaxed in HSE06 directly, with the metals pushed back from one O near the defect, and the spin set there. It began from r²SCAN's lowest minimum, or from the form with no hole, and r²SCAN's starts may include its result. In \"HSE06, relaxed\", levels and comparisons between sites take the lower of the two forms, unless that hole went over 4.2 Å away. Where it's over 0.1 eV the lower, those comparisons leave out the other methods' values that involve this charge, as a film's means always do. They leave out those values in every method where HSE06's hole didn't stay at the defect, and r²SCAN's lies over 0.2 eV above one that spread or went elsewhere. A formation energy has the Fermi level at the same method's conduction edge and has Kumagai and Oba's correction for a charge's images. A level (q/q′) is the Fermi level at which those charges' lowest forms tie. Unless they say otherwise, levels are counted from the same method's conduction edge in the perfect cell, with its atoms at rest, so a positive one is in the band. The valence edge is that cell's highest filled level, and a level under it means that the holes would rather be in the band. Two charges' forms may lie at different places, and what is calculated from both then includes the energy of that move. A site that has no such form, as one that traps nothing, has no value. At 30 sites of ten such defects in three compositions, r²SCAN's search was repeated with up to twice the starts and other random shakes. Of their 55 forms, 51 kept their energy within 0.05 eV. The other four differed by 0.3 to 0.5 eV (20 to 35% of r²SCAN's mean gap), two each way, so a search can miss a lower form. In cells four times as large, relaxed again in r²SCAN at the lower cutoff and with no new search, 55 formation energies moved by 0.13 eV, and 39 levels by 0.12 (root mean squares; both about 9% of that gap). Those of charged added O, of two holes and of two trapped electrons moved by up to 0.5. One lone hole spread further there. At the same structures, 16 r²SCAN levels differed in VASP by 0.04 eV, and 47 formation energies by 0.08 (root mean squares; 3 and 6% of that gap). From each method's conduction edge, 27 two-electron levels of added O, and of N, F or Cl in an O's place, lay on average 0.60 eV higher in r²SCAN than in the RPA with G₀W₀'s edge, and 0.42 higher in HSE06 (20 and 14% of G₀W₀'s gap). DD-PBE0's and HISS's differed from the RPA's by 2 and 4% of it (root mean squares). No energy or level of this defect in an amorphous film was compared with a measurement, so those and their trends with composition are unchecked. We found no sound measured energy of a peroxide of In, Ga or Zn. In crystals, the enthalpies of making Li₂O₂, SrO₂ and BaO₂ from their metals' oxides and O₂ were compared with measured ones, at 298 K and with r²SCAN's harmonic modes. HSE06's were too high by 0.29 eV for each added O (a root mean square; 49% of their size), which misses our bar of 0.2 eV, DD-PBE0's by 49%, HISS's by 41% and r²SCAN's by 27%. HSE06's changes between metals were off by 17% of the measured changes, within our bar of 50%. In crystalline β-Ga₂O₃ a spin resonance is put down to a hole that traps itself on one O, though that is disputed. r²SCAN's search found none there, which is a miss. HSE06's direct relaxation was added after that, and so doesn't count, but traps one, with its level 0.14 eV (3% of the gap) over the valence edge. HSE06's gap of amorphous InGaZnO₄ is 21% under measured ones, and DD-PBE0's and HISS's are 8 to 9% over."], "members": [{"member": "cell 1, site 110", "r²SCAN": -1.49, "HSE06": -1.52, "DD-PBE0": -2.05, "HISS": -1.94, "HSE06, relaxed": -1.54}, {"member": "cell 2, site 87", "HSE06, relaxed": -1.49}, {"member": "cell 3, site 87", "HSE06, relaxed": -2.72}, {"member": "cell 4, site 139", "note": "Its charges' forms lie 2.4 Å apart.", "HSE06, relaxed": -1.9}, {"member": "cell 5, site 147", "r²SCAN": -2.35, "HSE06": -2.17, "DD-PBE0": -2.62, "HISS": -2.49, "HSE06, relaxed": -2.33}, {"member": "cell 6, site 81", "note": "Its charges' forms lie 4.1 Å apart.", "HSE06, relaxed": -2.3}], "agreement": {"margin": 0.05, "all methods": {"on_each_member's_sign": {"agree": 2, "disagree": 0}, "on_each_pair's_order": {"agree": 1, "disagree": 0}}, "r²SCAN against HSE06, relaxed": {"on_each_member's_sign": {"agree": 2, "disagree": 0}, "on_each_pair's_order": {"agree": 1, "disagree": 0}, "mean_difference": 0.015, "mean_absolute_difference_as_percent_of_the_mean_size": 1.8, "mean_absolute_difference_in_changes_between_members_as_percent_of_their_mean_size": 8.9}, "HSE06 against HSE06, relaxed": {"on_each_member's_sign": {"agree": 2, "disagree": 0}, "on_each_pair's_order": {"agree": 1, "disagree": 0}, "mean_difference": 0.09, "mean_absolute_difference_as_percent_of_the_mean_size": 4.7, "mean_absolute_difference_in_changes_between_members_as_percent_of_their_mean_size": 17.7}, "DD-PBE0 against HSE06, relaxed": {"on_each_member's_sign": {"agree": 2, "disagree": 0}, "on_each_pair's_order": {"agree": 1, "disagree": 0}, "mean_difference": -0.4, "mean_absolute_difference_as_percent_of_the_mean_size": 20.7, "mean_absolute_difference_in_changes_between_members_as_percent_of_their_mean_size": 27.8}, "HISS against HSE06, relaxed": {"on_each_member's_sign": {"agree": 2, "disagree": 0}, "on_each_pair's_order": {"agree": 1, "disagree": 0}, "mean_difference": -0.28, "mean_absolute_difference_as_percent_of_the_mean_size": 14.5, "mean_absolute_difference_in_changes_between_members_as_percent_of_their_mean_size": 30.4}}}, {"quantity": "the level (+1/0) from the conduction edge, in eV", "methods_and_checks": ["Plane-wave PAW DFT in our DFT code, in periodic amorphous cells of about 72 metal atoms that a learned potential quenched and r²SCAN relaxed. r²SCAN found the structures, and the hybrids are single points there. DD-PBE0 has 1/ε∞ of exact exchange, and HISS is a double range-separated hybrid. Each site is an O that was chosen for having the largest share of its cell's highest filled level in r²SCAN. \"HSE06, relaxed\" is no single point, but has each structure converged again in HSE06. At each charge DFT relaxed starting structures about the site. Where a first round of those gave a form of the wanted sort, with an even number of electrons, a learned potential proposed more. The lowest form of that sort was taken, which needn't be the lowest in the cell. Where hops were searched, it then settled, step by step, into any lower minimum that it reaches with its charge kept, either over less than 0.2 eV or, if that minimum is no hop away, by a way no higher than its lowest hop. The film wasn't annealed about it. No atom comes or goes, and charge 0 is the perfect film. At +2 two O are bonded, as a peroxide. The first starts lay within about 3.5 Å of the chosen O, and were followed wherever they relaxed to. At +1 one hole is trapped, within 4.2 Å of the chosen O, and may lie on other atoms. A single hole counts as trapped if two atoms have at least 0.45 of its spin in r²SCAN, by Hirshfeld's moments. r²SCAN tends to spread a hole, and to distort the film too little about it. It may find none where a hybrid would, and the hybrids' single points may bind one too weakly. That, or a missed form, would make the correlation energy U too low. So a hole was also relaxed in HSE06 directly, with the metals pushed back from one O near the defect, and the spin set there. It began from r²SCAN's lowest minimum, or from the form with no hole, and r²SCAN's starts may include its result. In \"HSE06, relaxed\", levels and comparisons between sites take the lower of the two forms, unless that hole went over 4.2 Å away. Where it's over 0.1 eV the lower, those comparisons leave out the other methods' values that involve this charge, as a film's means always do. They leave out those values in every method where HSE06's hole didn't stay at the defect, and r²SCAN's lies over 0.2 eV above one that spread or went elsewhere. A formation energy has the Fermi level at the same method's conduction edge and has Kumagai and Oba's correction for a charge's images. A level (q/q′) is the Fermi level at which those charges' lowest forms tie. Unless they say otherwise, levels are counted from the same method's conduction edge in the perfect cell, with its atoms at rest, so a positive one is in the band. The valence edge is that cell's highest filled level, and a level under it means that the holes would rather be in the band. Two charges' forms may lie at different places, and what is calculated from both then includes the energy of that move. A site that has no such form, as one that traps nothing, has no value. At 30 sites of ten such defects in three compositions, r²SCAN's search was repeated with up to twice the starts and other random shakes. Of their 55 forms, 51 kept their energy within 0.05 eV. The other four differed by 0.3 to 0.5 eV (20 to 35% of r²SCAN's mean gap), two each way, so a search can miss a lower form. In cells four times as large, relaxed again in r²SCAN at the lower cutoff and with no new search, 55 formation energies moved by 0.13 eV, and 39 levels by 0.12 (root mean squares; both about 9% of that gap). Those of charged added O, of two holes and of two trapped electrons moved by up to 0.5. One lone hole spread further there. At the same structures, 16 r²SCAN levels differed in VASP by 0.04 eV, and 47 formation energies by 0.08 (root mean squares; 3 and 6% of that gap). From each method's conduction edge, 27 two-electron levels of added O, and of N, F or Cl in an O's place, lay on average 0.60 eV higher in r²SCAN than in the RPA with G₀W₀'s edge, and 0.42 higher in HSE06 (20 and 14% of G₀W₀'s gap). DD-PBE0's and HISS's differed from the RPA's by 2 and 4% of it (root mean squares). No energy or level of this defect in an amorphous film was compared with a measurement, so those and their trends with composition are unchecked. We found no sound measured energy of a peroxide of In, Ga or Zn. In crystals, the enthalpies of making Li₂O₂, SrO₂ and BaO₂ from their metals' oxides and O₂ were compared with measured ones, at 298 K and with r²SCAN's harmonic modes. HSE06's were too high by 0.29 eV for each added O (a root mean square; 49% of their size), which misses our bar of 0.2 eV, DD-PBE0's by 49%, HISS's by 41% and r²SCAN's by 27%. HSE06's changes between metals were off by 17% of the measured changes, within our bar of 50%. In crystalline β-Ga₂O₃ a spin resonance is put down to a hole that traps itself on one O, though that is disputed. r²SCAN's search found none there, which is a miss. HSE06's direct relaxation was added after that, and so doesn't count, but traps one, with its level 0.14 eV (3% of the gap) over the valence edge. HSE06's gap of amorphous InGaZnO₄ is 21% under measured ones, and DD-PBE0's and HISS's are 8 to 9% over."], "members": [{"member": "cell 1, site 110", "r²SCAN": -2.06, "HSE06": -2.51, "DD-PBE0": -3.03, "HISS": -2.97, "HSE06, relaxed": -2.5}, {"member": "cell 2, site 87", "HSE06, relaxed": -2.34}, {"member": "cell 3, site 87", "HSE06, relaxed": -2.2}, {"member": "cell 4, site 139", "HSE06, relaxed": -2.42}, {"member": "cell 5, site 147", "r²SCAN": -1.76, "HSE06": -2.55, "DD-PBE0": -3.18, "HISS": -3.19, "HSE06, relaxed": -2.38}, {"member": "cell 6, site 81", "HSE06, relaxed": -2.62}], "agreement": {"margin": 0.05, "all methods": {"on_each_member's_sign": {"agree": 2, "disagree": 0}, "on_each_pair's_order": {"agree": 0, "disagree": 1}}, "r²SCAN against HSE06, relaxed": {"on_each_member's_sign": {"agree": 2, "disagree": 0}, "on_each_pair's_order": {"agree": 1, "disagree": 0}, "mean_difference": 0.53, "mean_absolute_difference_as_percent_of_the_mean_size": 21.7, "mean_absolute_difference_in_changes_between_members_as_percent_of_their_mean_size": 150.0}, "HSE06 against HSE06, relaxed": {"on_each_member's_sign": {"agree": 2, "disagree": 0}, "on_each_pair's_order": {"agree": 0, "disagree": 0, "too_close_to_tell": 1}, "mean_difference": -0.09, "mean_absolute_difference_as_percent_of_the_mean_size": 3.7, "mean_absolute_difference_in_changes_between_members_as_percent_of_their_mean_size": 133.3}, "DD-PBE0 against HSE06, relaxed": {"on_each_member's_sign": {"agree": 2, "disagree": 0}, "on_each_pair's_order": {"agree": 0, "disagree": 1}, "mean_difference": -0.665, "mean_absolute_difference_as_percent_of_the_mean_size": 27.3, "mean_absolute_difference_in_changes_between_members_as_percent_of_their_mean_size": 225.0}, "HISS against HSE06, relaxed": {"on_each_member's_sign": {"agree": 2, "disagree": 0}, "on_each_pair's_order": {"agree": 0, "disagree": 1}, "mean_difference": -0.64, "mean_absolute_difference_as_percent_of_the_mean_size": 26.2, "mean_absolute_difference_in_changes_between_members_as_percent_of_their_mean_size": 283.3}}}, {"quantity": "the level (+2/0) over the valence edge, in eV", "methods_and_checks": ["Plane-wave PAW DFT in our DFT code, in periodic amorphous cells of about 72 metal atoms that a learned potential quenched and r²SCAN relaxed. r²SCAN found the structures, and the hybrids are single points there. DD-PBE0 has 1/ε∞ of exact exchange, and HISS is a double range-separated hybrid. Each site is an O that was chosen for having the largest share of its cell's highest filled level in r²SCAN. \"HSE06, relaxed\" is no single point, but has each structure converged again in HSE06. At each charge DFT relaxed starting structures about the site. Where a first round of those gave a form of the wanted sort, with an even number of electrons, a learned potential proposed more. The lowest form of that sort was taken, which needn't be the lowest in the cell. Where hops were searched, it then settled, step by step, into any lower minimum that it reaches with its charge kept, either over less than 0.2 eV or, if that minimum is no hop away, by a way no higher than its lowest hop. The film wasn't annealed about it. No atom comes or goes, and charge 0 is the perfect film. At +2 two O are bonded, as a peroxide. The first starts lay within about 3.5 Å of the chosen O, and were followed wherever they relaxed to. At +1 one hole is trapped, within 4.2 Å of the chosen O, and may lie on other atoms. A single hole counts as trapped if two atoms have at least 0.45 of its spin in r²SCAN, by Hirshfeld's moments. r²SCAN tends to spread a hole, and to distort the film too little about it. It may find none where a hybrid would, and the hybrids' single points may bind one too weakly. That, or a missed form, would make the correlation energy U too low. So a hole was also relaxed in HSE06 directly, with the metals pushed back from one O near the defect, and the spin set there. It began from r²SCAN's lowest minimum, or from the form with no hole, and r²SCAN's starts may include its result. In \"HSE06, relaxed\", levels and comparisons between sites take the lower of the two forms, unless that hole went over 4.2 Å away. Where it's over 0.1 eV the lower, those comparisons leave out the other methods' values that involve this charge, as a film's means always do. They leave out those values in every method where HSE06's hole didn't stay at the defect, and r²SCAN's lies over 0.2 eV above one that spread or went elsewhere. A formation energy has the Fermi level at the same method's conduction edge and has Kumagai and Oba's correction for a charge's images. A level (q/q′) is the Fermi level at which those charges' lowest forms tie. Unless they say otherwise, levels are counted from the same method's conduction edge in the perfect cell, with its atoms at rest, so a positive one is in the band. The valence edge is that cell's highest filled level, and a level under it means that the holes would rather be in the band. Two charges' forms may lie at different places, and what is calculated from both then includes the energy of that move. A site that has no such form, as one that traps nothing, has no value. At 30 sites of ten such defects in three compositions, r²SCAN's search was repeated with up to twice the starts and other random shakes. Of their 55 forms, 51 kept their energy within 0.05 eV. The other four differed by 0.3 to 0.5 eV (20 to 35% of r²SCAN's mean gap), two each way, so a search can miss a lower form. In cells four times as large, relaxed again in r²SCAN at the lower cutoff and with no new search, 55 formation energies moved by 0.13 eV, and 39 levels by 0.12 (root mean squares; both about 9% of that gap). Those of charged added O, of two holes and of two trapped electrons moved by up to 0.5. One lone hole spread further there. At the same structures, 16 r²SCAN levels differed in VASP by 0.04 eV, and 47 formation energies by 0.08 (root mean squares; 3 and 6% of that gap). From each method's conduction edge, 27 two-electron levels of added O, and of N, F or Cl in an O's place, lay on average 0.60 eV higher in r²SCAN than in the RPA with G₀W₀'s edge, and 0.42 higher in HSE06 (20 and 14% of G₀W₀'s gap). DD-PBE0's and HISS's differed from the RPA's by 2 and 4% of it (root mean squares). No energy or level of this defect in an amorphous film was compared with a measurement, so those and their trends with composition are unchecked. We found no sound measured energy of a peroxide of In, Ga or Zn. In crystals, the enthalpies of making Li₂O₂, SrO₂ and BaO₂ from their metals' oxides and O₂ were compared with measured ones, at 298 K and with r²SCAN's harmonic modes. HSE06's were too high by 0.29 eV for each added O (a root mean square; 49% of their size), which misses our bar of 0.2 eV, DD-PBE0's by 49%, HISS's by 41% and r²SCAN's by 27%. HSE06's changes between metals were off by 17% of the measured changes, within our bar of 50%. In crystalline β-Ga₂O₃ a spin resonance is put down to a hole that traps itself on one O, though that is disputed. r²SCAN's search found none there, which is a miss. HSE06's direct relaxation was added after that, and so doesn't count, but traps one, with its level 0.14 eV (3% of the gap) over the valence edge. HSE06's gap of amorphous InGaZnO₄ is 21% under measured ones, and DD-PBE0's and HISS's are 8 to 9% over."], "members": [{"member": "cell 1, site 110", "r²SCAN": -0.23, "HSE06": 0.78, "DD-PBE0": 1.49, "HISS": 1.25, "HSE06, relaxed": 0.81}, {"member": "cell 2, site 87", "r²SCAN": -0.11, "HSE06": 0.85, "DD-PBE0": 1.54, "HISS": 1.3, "HSE06, relaxed": 0.87}, {"member": "cell 3, site 87", "r²SCAN": -0.82, "HSE06": 0.1, "DD-PBE0": 0.81, "HISS": 0.6, "HSE06, relaxed": 0.13}, {"member": "cell 4, site 139", "r²SCAN": -0.22, "HSE06": 0.76, "DD-PBE0": 1.47, "HISS": 1.28, "HSE06, relaxed": 0.79}, {"member": "cell 5, site 147", "r²SCAN": -0.5, "HSE06": 0.41, "DD-PBE0": 1.08, "HISS": 0.82, "HSE06, relaxed": 0.44}, {"member": "cell 6, site 81", "r²SCAN": -0.61, "HSE06": 0.31, "DD-PBE0": 1.0, "HISS": 0.76, "HSE06, relaxed": 0.31}, {"member": "cell 7, site 98", "note": "Its defect led to a lower form of the cell.", "r²SCAN": -0.21, "HSE06": 0.76, "DD-PBE0": 1.49, "HISS": 1.34, "HSE06, relaxed": 0.79}], "agreement": {"margin": 0.05, "all methods": {"on_each_member's_sign": {"agree": 0, "disagree": 7}, "on_each_pair's_order": {"agree": 15, "disagree": 0, "too_close_to_tell": 6}}, "HSE06 against r²SCAN": {"on_each_member's_sign": {"agree": 0, "disagree": 7}, "on_each_pair's_order": {"agree": 18, "disagree": 0, "too_close_to_tell": 3}, "mean_difference": 0.953, "mean_absolute_difference_as_percent_of_the_mean_size": 247.0, "mean_absolute_difference_in_changes_between_members_as_percent_of_their_mean_size": 14.6}, "DD-PBE0 against r²SCAN": {"on_each_member's_sign": {"agree": 0, "disagree": 7}, "on_each_pair's_order": {"agree": 16, "disagree": 0, "too_close_to_tell": 5}, "mean_difference": 1.65, "mean_absolute_difference_as_percent_of_the_mean_size": 428.9, "mean_absolute_difference_in_changes_between_members_as_percent_of_their_mean_size": 20.6}, "HISS against r²SCAN": {"on_each_member's_sign": {"agree": 0, "disagree": 7}, "on_each_pair's_order": {"agree": 15, "disagree": 0, "too_close_to_tell": 6}, "mean_difference": 1.44, "mean_absolute_difference_as_percent_of_the_mean_size": 372.2, "mean_absolute_difference_in_changes_between_members_as_percent_of_their_mean_size": 31.8}, "HSE06, relaxed against r²SCAN": {"on_each_member's_sign": {"agree": 0, "disagree": 7}, "on_each_pair's_order": {"agree": 18, "disagree": 0, "too_close_to_tell": 3}, "mean_difference": 0.977, "mean_absolute_difference_as_percent_of_the_mean_size": 253.3, "mean_absolute_difference_in_changes_between_members_as_percent_of_their_mean_size": 17.1}}}, {"quantity": "the level (+2/+1) over the valence edge, in eV", "methods_and_checks": ["Plane-wave PAW DFT in our DFT code, in periodic amorphous cells of about 72 metal atoms that a learned potential quenched and r²SCAN relaxed. r²SCAN found the structures, and the hybrids are single points there. DD-PBE0 has 1/ε∞ of exact exchange, and HISS is a double range-separated hybrid. Each site is an O that was chosen for having the largest share of its cell's highest filled level in r²SCAN. \"HSE06, relaxed\" is no single point, but has each structure converged again in HSE06. At each charge DFT relaxed starting structures about the site. Where a first round of those gave a form of the wanted sort, with an even number of electrons, a learned potential proposed more. The lowest form of that sort was taken, which needn't be the lowest in the cell. Where hops were searched, it then settled, step by step, into any lower minimum that it reaches with its charge kept, either over less than 0.2 eV or, if that minimum is no hop away, by a way no higher than its lowest hop. The film wasn't annealed about it. No atom comes or goes, and charge 0 is the perfect film. At +2 two O are bonded, as a peroxide. The first starts lay within about 3.5 Å of the chosen O, and were followed wherever they relaxed to. At +1 one hole is trapped, within 4.2 Å of the chosen O, and may lie on other atoms. A single hole counts as trapped if two atoms have at least 0.45 of its spin in r²SCAN, by Hirshfeld's moments. r²SCAN tends to spread a hole, and to distort the film too little about it. It may find none where a hybrid would, and the hybrids' single points may bind one too weakly. That, or a missed form, would make the correlation energy U too low. So a hole was also relaxed in HSE06 directly, with the metals pushed back from one O near the defect, and the spin set there. It began from r²SCAN's lowest minimum, or from the form with no hole, and r²SCAN's starts may include its result. In \"HSE06, relaxed\", levels and comparisons between sites take the lower of the two forms, unless that hole went over 4.2 Å away. Where it's over 0.1 eV the lower, those comparisons leave out the other methods' values that involve this charge, as a film's means always do. They leave out those values in every method where HSE06's hole didn't stay at the defect, and r²SCAN's lies over 0.2 eV above one that spread or went elsewhere. A formation energy has the Fermi level at the same method's conduction edge and has Kumagai and Oba's correction for a charge's images. A level (q/q′) is the Fermi level at which those charges' lowest forms tie. Unless they say otherwise, levels are counted from the same method's conduction edge in the perfect cell, with its atoms at rest, so a positive one is in the band. The valence edge is that cell's highest filled level, and a level under it means that the holes would rather be in the band. Two charges' forms may lie at different places, and what is calculated from both then includes the energy of that move. A site that has no such form, as one that traps nothing, has no value. At 30 sites of ten such defects in three compositions, r²SCAN's search was repeated with up to twice the starts and other random shakes. Of their 55 forms, 51 kept their energy within 0.05 eV. The other four differed by 0.3 to 0.5 eV (20 to 35% of r²SCAN's mean gap), two each way, so a search can miss a lower form. In cells four times as large, relaxed again in r²SCAN at the lower cutoff and with no new search, 55 formation energies moved by 0.13 eV, and 39 levels by 0.12 (root mean squares; both about 9% of that gap). Those of charged added O, of two holes and of two trapped electrons moved by up to 0.5. One lone hole spread further there. At the same structures, 16 r²SCAN levels differed in VASP by 0.04 eV, and 47 formation energies by 0.08 (root mean squares; 3 and 6% of that gap). From each method's conduction edge, 27 two-electron levels of added O, and of N, F or Cl in an O's place, lay on average 0.60 eV higher in r²SCAN than in the RPA with G₀W₀'s edge, and 0.42 higher in HSE06 (20 and 14% of G₀W₀'s gap). DD-PBE0's and HISS's differed from the RPA's by 2 and 4% of it (root mean squares). No energy or level of this defect in an amorphous film was compared with a measurement, so those and their trends with composition are unchecked. We found no sound measured energy of a peroxide of In, Ga or Zn. In crystals, the enthalpies of making Li₂O₂, SrO₂ and BaO₂ from their metals' oxides and O₂ were compared with measured ones, at 298 K and with r²SCAN's harmonic modes. HSE06's were too high by 0.29 eV for each added O (a root mean square; 49% of their size), which misses our bar of 0.2 eV, DD-PBE0's by 49%, HISS's by 41% and r²SCAN's by 27%. HSE06's changes between metals were off by 17% of the measured changes, within our bar of 50%. In crystalline β-Ga₂O₃ a spin resonance is put down to a hole that traps itself on one O, though that is disputed. r²SCAN's search found none there, which is a miss. HSE06's direct relaxation was added after that, and so doesn't count, but traps one, with its level 0.14 eV (3% of the gap) over the valence edge. HSE06's gap of amorphous InGaZnO₄ is 21% under measured ones, and DD-PBE0's and HISS's are 8 to 9% over."], "members": [{"member": "cell 1, site 110", "r²SCAN": 0.05, "HSE06": 1.28, "DD-PBE0": 1.98, "HISS": 1.77, "HSE06, relaxed": 1.29}, {"member": "cell 2, site 87", "HSE06, relaxed": 1.3}, {"member": "cell 3, site 87", "HSE06, relaxed": -0.13}, {"member": "cell 4, site 139", "note": "Its charges' forms lie 2.4 Å apart.", "HSE06, relaxed": 1.05}, {"member": "cell 5, site 147", "r²SCAN": -0.79, "HSE06": 0.6, "DD-PBE0": 1.36, "HISS": 1.17, "HSE06, relaxed": 0.46}, {"member": "cell 6, site 81", "note": "Its charges' forms lie 4.1 Å apart.", "HSE06, relaxed": 0.47}], "agreement": {"margin": 0.05, "all methods": {"on_each_member's_sign": {"agree": 0, "disagree": 1, "too_close_to_tell": 1}, "on_each_pair's_order": {"agree": 1, "disagree": 0}}, "r²SCAN against HSE06, relaxed": {"on_each_member's_sign": {"agree": 0, "disagree": 1, "too_close_to_tell": 1}, "on_each_pair's_order": {"agree": 1, "disagree": 0}, "mean_difference": -1.25, "mean_absolute_difference_as_percent_of_the_mean_size": 142.3, "mean_absolute_difference_in_changes_between_members_as_percent_of_their_mean_size": 1.2}, "HSE06 against HSE06, relaxed": {"on_each_member's_sign": {"agree": 2, "disagree": 0}, "on_each_pair's_order": {"agree": 1, "disagree": 0}, "mean_difference": 0.065, "mean_absolute_difference_as_percent_of_the_mean_size": 8.6, "mean_absolute_difference_in_changes_between_members_as_percent_of_their_mean_size": 18.1}, "DD-PBE0 against HSE06, relaxed": {"on_each_member's_sign": {"agree": 2, "disagree": 0}, "on_each_pair's_order": {"agree": 1, "disagree": 0}, "mean_difference": 0.795, "mean_absolute_difference_as_percent_of_the_mean_size": 90.9, "mean_absolute_difference_in_changes_between_members_as_percent_of_their_mean_size": 25.3}, "HISS against HSE06, relaxed": {"on_each_member's_sign": {"agree": 2, "disagree": 0}, "on_each_pair's_order": {"agree": 1, "disagree": 0}, "mean_difference": 0.595, "mean_absolute_difference_as_percent_of_the_mean_size": 68.0, "mean_absolute_difference_in_changes_between_members_as_percent_of_their_mean_size": 27.7}}}, {"quantity": "the level (+1/0) over the valence edge, in eV", "methods_and_checks": ["Plane-wave PAW DFT in our DFT code, in periodic amorphous cells of about 72 metal atoms that a learned potential quenched and r²SCAN relaxed. r²SCAN found the structures, and the hybrids are single points there. DD-PBE0 has 1/ε∞ of exact exchange, and HISS is a double range-separated hybrid. Each site is an O that was chosen for having the largest share of its cell's highest filled level in r²SCAN. \"HSE06, relaxed\" is no single point, but has each structure converged again in HSE06. At each charge DFT relaxed starting structures about the site. Where a first round of those gave a form of the wanted sort, with an even number of electrons, a learned potential proposed more. The lowest form of that sort was taken, which needn't be the lowest in the cell. Where hops were searched, it then settled, step by step, into any lower minimum that it reaches with its charge kept, either over less than 0.2 eV or, if that minimum is no hop away, by a way no higher than its lowest hop. The film wasn't annealed about it. No atom comes or goes, and charge 0 is the perfect film. At +2 two O are bonded, as a peroxide. The first starts lay within about 3.5 Å of the chosen O, and were followed wherever they relaxed to. At +1 one hole is trapped, within 4.2 Å of the chosen O, and may lie on other atoms. A single hole counts as trapped if two atoms have at least 0.45 of its spin in r²SCAN, by Hirshfeld's moments. r²SCAN tends to spread a hole, and to distort the film too little about it. It may find none where a hybrid would, and the hybrids' single points may bind one too weakly. That, or a missed form, would make the correlation energy U too low. So a hole was also relaxed in HSE06 directly, with the metals pushed back from one O near the defect, and the spin set there. It began from r²SCAN's lowest minimum, or from the form with no hole, and r²SCAN's starts may include its result. In \"HSE06, relaxed\", levels and comparisons between sites take the lower of the two forms, unless that hole went over 4.2 Å away. Where it's over 0.1 eV the lower, those comparisons leave out the other methods' values that involve this charge, as a film's means always do. They leave out those values in every method where HSE06's hole didn't stay at the defect, and r²SCAN's lies over 0.2 eV above one that spread or went elsewhere. A formation energy has the Fermi level at the same method's conduction edge and has Kumagai and Oba's correction for a charge's images. A level (q/q′) is the Fermi level at which those charges' lowest forms tie. Unless they say otherwise, levels are counted from the same method's conduction edge in the perfect cell, with its atoms at rest, so a positive one is in the band. The valence edge is that cell's highest filled level, and a level under it means that the holes would rather be in the band. Two charges' forms may lie at different places, and what is calculated from both then includes the energy of that move. A site that has no such form, as one that traps nothing, has no value. At 30 sites of ten such defects in three compositions, r²SCAN's search was repeated with up to twice the starts and other random shakes. Of their 55 forms, 51 kept their energy within 0.05 eV. The other four differed by 0.3 to 0.5 eV (20 to 35% of r²SCAN's mean gap), two each way, so a search can miss a lower form. In cells four times as large, relaxed again in r²SCAN at the lower cutoff and with no new search, 55 formation energies moved by 0.13 eV, and 39 levels by 0.12 (root mean squares; both about 9% of that gap). Those of charged added O, of two holes and of two trapped electrons moved by up to 0.5. One lone hole spread further there. At the same structures, 16 r²SCAN levels differed in VASP by 0.04 eV, and 47 formation energies by 0.08 (root mean squares; 3 and 6% of that gap). From each method's conduction edge, 27 two-electron levels of added O, and of N, F or Cl in an O's place, lay on average 0.60 eV higher in r²SCAN than in the RPA with G₀W₀'s edge, and 0.42 higher in HSE06 (20 and 14% of G₀W₀'s gap). DD-PBE0's and HISS's differed from the RPA's by 2 and 4% of it (root mean squares). No energy or level of this defect in an amorphous film was compared with a measurement, so those and their trends with composition are unchecked. We found no sound measured energy of a peroxide of In, Ga or Zn. In crystals, the enthalpies of making Li₂O₂, SrO₂ and BaO₂ from their metals' oxides and O₂ were compared with measured ones, at 298 K and with r²SCAN's harmonic modes. HSE06's were too high by 0.29 eV for each added O (a root mean square; 49% of their size), which misses our bar of 0.2 eV, DD-PBE0's by 49%, HISS's by 41% and r²SCAN's by 27%. HSE06's changes between metals were off by 17% of the measured changes, within our bar of 50%. In crystalline β-Ga₂O₃ a spin resonance is put down to a hole that traps itself on one O, though that is disputed. r²SCAN's search found none there, which is a miss. HSE06's direct relaxation was added after that, and so doesn't count, but traps one, with its level 0.14 eV (3% of the gap) over the valence edge. HSE06's gap of amorphous InGaZnO₄ is 21% under measured ones, and DD-PBE0's and HISS's are 8 to 9% over."], "members": [{"member": "cell 1, site 110", "r²SCAN": -0.51, "HSE06": 0.29, "DD-PBE0": 0.99, "HISS": 0.74, "HSE06, relaxed": 0.33}, {"member": "cell 2, site 87", "HSE06, relaxed": 0.45}, {"member": "cell 3, site 87", "HSE06, relaxed": 0.39}, {"member": "cell 4, site 139", "HSE06, relaxed": 0.52}, {"member": "cell 5, site 147", "r²SCAN": -0.2, "HSE06": 0.22, "DD-PBE0": 0.8, "HISS": 0.47, "HSE06, relaxed": 0.42}, {"member": "cell 6, site 81", "HSE06, relaxed": 0.16}], "agreement": {"margin": 0.05, "all methods": {"on_each_member's_sign": {"agree": 0, "disagree": 2}, "on_each_pair's_order": {"agree": 0, "disagree": 1}}, "r²SCAN against HSE06, relaxed": {"on_each_member's_sign": {"agree": 0, "disagree": 2}, "on_each_pair's_order": {"agree": 1, "disagree": 0}, "mean_difference": -0.73, "mean_absolute_difference_as_percent_of_the_mean_size": 194.7, "mean_absolute_difference_in_changes_between_members_as_percent_of_their_mean_size": 244.4}, "HSE06 against HSE06, relaxed": {"on_each_member's_sign": {"agree": 2, "disagree": 0}, "on_each_pair's_order": {"agree": 0, "disagree": 1}, "mean_difference": -0.12, "mean_absolute_difference_as_percent_of_the_mean_size": 32.0, "mean_absolute_difference_in_changes_between_members_as_percent_of_their_mean_size": 177.8}, "DD-PBE0 against HSE06, relaxed": {"on_each_member's_sign": {"agree": 2, "disagree": 0}, "on_each_pair's_order": {"agree": 0, "disagree": 1}, "mean_difference": 0.52, "mean_absolute_difference_as_percent_of_the_mean_size": 138.7, "mean_absolute_difference_in_changes_between_members_as_percent_of_their_mean_size": 311.1}, "HISS against HSE06, relaxed": {"on_each_member's_sign": {"agree": 2, "disagree": 0}, "on_each_pair's_order": {"agree": 0, "disagree": 1}, "mean_difference": 0.23, "mean_absolute_difference_as_percent_of_the_mean_size": 61.3, "mean_absolute_difference_in_changes_between_members_as_percent_of_their_mean_size": 400.0}}}, {"quantity": "the correlation energy U, which is the second electron's level less the first's, in eV", "methods_and_checks": ["Plane-wave PAW DFT in our DFT code, in periodic amorphous cells of about 72 metal atoms that a learned potential quenched and r²SCAN relaxed. r²SCAN found the structures, and the hybrids are single points there. DD-PBE0 has 1/ε∞ of exact exchange, and HISS is a double range-separated hybrid. Each site is an O that was chosen for having the largest share of its cell's highest filled level in r²SCAN. \"HSE06, relaxed\" is no single point, but has each structure converged again in HSE06. At each charge DFT relaxed starting structures about the site. Where a first round of those gave a form of the wanted sort, with an even number of electrons, a learned potential proposed more. The lowest form of that sort was taken, which needn't be the lowest in the cell. Where hops were searched, it then settled, step by step, into any lower minimum that it reaches with its charge kept, either over less than 0.2 eV or, if that minimum is no hop away, by a way no higher than its lowest hop. The film wasn't annealed about it. No atom comes or goes, and charge 0 is the perfect film. At +2 two O are bonded, as a peroxide. The first starts lay within about 3.5 Å of the chosen O, and were followed wherever they relaxed to. At +1 one hole is trapped, within 4.2 Å of the chosen O, and may lie on other atoms. A single hole counts as trapped if two atoms have at least 0.45 of its spin in r²SCAN, by Hirshfeld's moments. r²SCAN tends to spread a hole, and to distort the film too little about it. It may find none where a hybrid would, and the hybrids' single points may bind one too weakly. That, or a missed form, would make the correlation energy U too low. So a hole was also relaxed in HSE06 directly, with the metals pushed back from one O near the defect, and the spin set there. It began from r²SCAN's lowest minimum, or from the form with no hole, and r²SCAN's starts may include its result. In \"HSE06, relaxed\", levels and comparisons between sites take the lower of the two forms, unless that hole went over 4.2 Å away. Where it's over 0.1 eV the lower, those comparisons leave out the other methods' values that involve this charge, as a film's means always do. They leave out those values in every method where HSE06's hole didn't stay at the defect, and r²SCAN's lies over 0.2 eV above one that spread or went elsewhere. A formation energy has the Fermi level at the same method's conduction edge and has Kumagai and Oba's correction for a charge's images. A level (q/q′) is the Fermi level at which those charges' lowest forms tie. Unless they say otherwise, levels are counted from the same method's conduction edge in the perfect cell, with its atoms at rest, so a positive one is in the band. The valence edge is that cell's highest filled level, and a level under it means that the holes would rather be in the band. Two charges' forms may lie at different places, and what is calculated from both then includes the energy of that move. A site that has no such form, as one that traps nothing, has no value. At 30 sites of ten such defects in three compositions, r²SCAN's search was repeated with up to twice the starts and other random shakes. Of their 55 forms, 51 kept their energy within 0.05 eV. The other four differed by 0.3 to 0.5 eV (20 to 35% of r²SCAN's mean gap), two each way, so a search can miss a lower form. In cells four times as large, relaxed again in r²SCAN at the lower cutoff and with no new search, 55 formation energies moved by 0.13 eV, and 39 levels by 0.12 (root mean squares; both about 9% of that gap). Those of charged added O, of two holes and of two trapped electrons moved by up to 0.5. One lone hole spread further there. At the same structures, 16 r²SCAN levels differed in VASP by 0.04 eV, and 47 formation energies by 0.08 (root mean squares; 3 and 6% of that gap). From each method's conduction edge, 27 two-electron levels of added O, and of N, F or Cl in an O's place, lay on average 0.60 eV higher in r²SCAN than in the RPA with G₀W₀'s edge, and 0.42 higher in HSE06 (20 and 14% of G₀W₀'s gap). DD-PBE0's and HISS's differed from the RPA's by 2 and 4% of it (root mean squares). No energy or level of this defect in an amorphous film was compared with a measurement, so those and their trends with composition are unchecked. We found no sound measured energy of a peroxide of In, Ga or Zn. In crystals, the enthalpies of making Li₂O₂, SrO₂ and BaO₂ from their metals' oxides and O₂ were compared with measured ones, at 298 K and with r²SCAN's harmonic modes. HSE06's were too high by 0.29 eV for each added O (a root mean square; 49% of their size), which misses our bar of 0.2 eV, DD-PBE0's by 49%, HISS's by 41% and r²SCAN's by 27%. HSE06's changes between metals were off by 17% of the measured changes, within our bar of 50%. In crystalline β-Ga₂O₃ a spin resonance is put down to a hole that traps itself on one O, though that is disputed. r²SCAN's search found none there, which is a miss. HSE06's direct relaxation was added after that, and so doesn't count, but traps one, with its level 0.14 eV (3% of the gap) over the valence edge. HSE06's gap of amorphous InGaZnO₄ is 21% under measured ones, and DD-PBE0's and HISS's are 8 to 9% over."], "members": [{"member": "cell 1, site 110", "r²SCAN": -0.56, "HSE06": -0.99, "DD-PBE0": -0.99, "HISS": -1.03, "HSE06, relaxed": -0.95}, {"member": "cell 2, site 87", "HSE06, relaxed": -0.85}, {"member": "cell 3, site 87", "HSE06, relaxed": 0.52}, {"member": "cell 4, site 139", "note": "Its charges' forms lie 2.4 Å apart.", "HSE06, relaxed": -0.53}, {"member": "cell 5, site 147", "r²SCAN": 0.6, "HSE06": -0.38, "DD-PBE0": -0.56, "HISS": -0.71, "HSE06, relaxed": -0.04}, {"member": "cell 6, site 81", "note": "Its charges' forms lie 4.1 Å apart.", "HSE06, relaxed": -0.32}], "agreement": {"margin": 0.05, "all methods": {"on_each_member's_sign": {"agree": 1, "disagree": 1}, "on_each_pair's_order": {"agree": 1, "disagree": 0}}, "r²SCAN against HSE06, relaxed": {"on_each_member's_sign": {"agree": 1, "disagree": 0, "too_close_to_tell": 1}, "on_each_pair's_order": {"agree": 1, "disagree": 0}, "mean_difference": 0.515, "mean_absolute_difference_as_percent_of_the_mean_size": 104.0, "mean_absolute_difference_in_changes_between_members_as_percent_of_their_mean_size": 27.5}, "HSE06 against HSE06, relaxed": {"on_each_member's_sign": {"agree": 1, "disagree": 0, "too_close_to_tell": 1}, "on_each_pair's_order": {"agree": 1, "disagree": 0}, "mean_difference": -0.19, "mean_absolute_difference_as_percent_of_the_mean_size": 38.4, "mean_absolute_difference_in_changes_between_members_as_percent_of_their_mean_size": 33.0}, "DD-PBE0 against HSE06, relaxed": {"on_each_member's_sign": {"agree": 1, "disagree": 0, "too_close_to_tell": 1}, "on_each_pair's_order": {"agree": 1, "disagree": 0}, "mean_difference": -0.28, "mean_absolute_difference_as_percent_of_the_mean_size": 56.6, "mean_absolute_difference_in_changes_between_members_as_percent_of_their_mean_size": 52.7}, "HISS against HSE06, relaxed": {"on_each_member's_sign": {"agree": 1, "disagree": 0, "too_close_to_tell": 1}, "on_each_pair's_order": {"agree": 1, "disagree": 0}, "mean_difference": -0.375, "mean_absolute_difference_as_percent_of_the_mean_size": 75.8, "mean_absolute_difference_in_changes_between_members_as_percent_of_their_mean_size": 64.8}}}, {"quantity": "the formation energy at charge +2, in eV", "methods_and_checks": ["Plane-wave PAW DFT in our DFT code, in periodic amorphous cells of about 72 metal atoms that a learned potential quenched and r²SCAN relaxed. r²SCAN found the structures, and the hybrids are single points there. DD-PBE0 has 1/ε∞ of exact exchange, and HISS is a double range-separated hybrid. Each site is an O that was chosen for having the largest share of its cell's highest filled level in r²SCAN. \"HSE06, relaxed\" is no single point, but has each structure converged again in HSE06. At each charge DFT relaxed starting structures about the site. Where a first round of those gave a form of the wanted sort, with an even number of electrons, a learned potential proposed more. The lowest form of that sort was taken, which needn't be the lowest in the cell. Where hops were searched, it then settled, step by step, into any lower minimum that it reaches with its charge kept, either over less than 0.2 eV or, if that minimum is no hop away, by a way no higher than its lowest hop. The film wasn't annealed about it. No atom comes or goes, and charge 0 is the perfect film. At +2 two O are bonded, as a peroxide. The first starts lay within about 3.5 Å of the chosen O, and were followed wherever they relaxed to. At +1 one hole is trapped, within 4.2 Å of the chosen O, and may lie on other atoms. A single hole counts as trapped if two atoms have at least 0.45 of its spin in r²SCAN, by Hirshfeld's moments. r²SCAN tends to spread a hole, and to distort the film too little about it. It may find none where a hybrid would, and the hybrids' single points may bind one too weakly. That, or a missed form, would make the correlation energy U too low. So a hole was also relaxed in HSE06 directly, with the metals pushed back from one O near the defect, and the spin set there. It began from r²SCAN's lowest minimum, or from the form with no hole, and r²SCAN's starts may include its result. In \"HSE06, relaxed\", levels and comparisons between sites take the lower of the two forms, unless that hole went over 4.2 Å away. Where it's over 0.1 eV the lower, those comparisons leave out the other methods' values that involve this charge, as a film's means always do. They leave out those values in every method where HSE06's hole didn't stay at the defect, and r²SCAN's lies over 0.2 eV above one that spread or went elsewhere. A formation energy has the Fermi level at the same method's conduction edge and has Kumagai and Oba's correction for a charge's images. A level (q/q′) is the Fermi level at which those charges' lowest forms tie. Unless they say otherwise, levels are counted from the same method's conduction edge in the perfect cell, with its atoms at rest, so a positive one is in the band. The valence edge is that cell's highest filled level, and a level under it means that the holes would rather be in the band. Two charges' forms may lie at different places, and what is calculated from both then includes the energy of that move. A site that has no such form, as one that traps nothing, has no value. At 30 sites of ten such defects in three compositions, r²SCAN's search was repeated with up to twice the starts and other random shakes. Of their 55 forms, 51 kept their energy within 0.05 eV. The other four differed by 0.3 to 0.5 eV (20 to 35% of r²SCAN's mean gap), two each way, so a search can miss a lower form. In cells four times as large, relaxed again in r²SCAN at the lower cutoff and with no new search, 55 formation energies moved by 0.13 eV, and 39 levels by 0.12 (root mean squares; both about 9% of that gap). Those of charged added O, of two holes and of two trapped electrons moved by up to 0.5. One lone hole spread further there. At the same structures, 16 r²SCAN levels differed in VASP by 0.04 eV, and 47 formation energies by 0.08 (root mean squares; 3 and 6% of that gap). From each method's conduction edge, 27 two-electron levels of added O, and of N, F or Cl in an O's place, lay on average 0.60 eV higher in r²SCAN than in the RPA with G₀W₀'s edge, and 0.42 higher in HSE06 (20 and 14% of G₀W₀'s gap). DD-PBE0's and HISS's differed from the RPA's by 2 and 4% of it (root mean squares). No energy or level of this defect in an amorphous film was compared with a measurement, so those and their trends with composition are unchecked. We found no sound measured energy of a peroxide of In, Ga or Zn. In crystals, the enthalpies of making Li₂O₂, SrO₂ and BaO₂ from their metals' oxides and O₂ were compared with measured ones, at 298 K and with r²SCAN's harmonic modes. HSE06's were too high by 0.29 eV for each added O (a root mean square; 49% of their size), which misses our bar of 0.2 eV, DD-PBE0's by 49%, HISS's by 41% and r²SCAN's by 27%. HSE06's changes between metals were off by 17% of the measured changes, within our bar of 50%. In crystalline β-Ga₂O₃ a spin resonance is put down to a hole that traps itself on one O, though that is disputed. r²SCAN's search found none there, which is a miss. HSE06's direct relaxation was added after that, and so doesn't count, but traps one, with its level 0.14 eV (3% of the gap) over the valence edge. HSE06's gap of amorphous InGaZnO₄ is 21% under measured ones, and DD-PBE0's and HISS's are 8 to 9% over."], "members": [{"member": "cell 1, site 110", "r²SCAN": 3.55, "HSE06": 4.03, "DD-PBE0": 5.08, "HISS": 4.91, "HSE06, relaxed": 4.04}, {"member": "cell 2, site 87", "r²SCAN": 3.35, "HSE06": 3.82, "DD-PBE0": 4.87, "HISS": 4.79, "HSE06, relaxed": 3.83}, {"member": "cell 3, site 87", "r²SCAN": 4.31, "HSE06": 4.9, "DD-PBE0": 5.94, "HISS": 5.71, "HSE06, relaxed": 4.92}, {"member": "cell 4, site 139", "r²SCAN": 3.82, "HSE06": 4.31, "DD-PBE0": 5.33, "HISS": 5.08, "HSE06, relaxed": 4.32}, {"member": "cell 5, site 147", "r²SCAN": 4.11, "HSE06": 4.72, "DD-PBE0": 5.8, "HISS": 5.68, "HSE06, relaxed": 4.71}, {"member": "cell 6, site 81", "r²SCAN": 4.31, "HSE06": 4.91, "DD-PBE0": 5.96, "HISS": 5.81, "HSE06, relaxed": 4.92}, {"member": "cell 7, site 98", "note": "Its defect led to a lower form of the cell.", "r²SCAN": 3.12, "HSE06": 3.58, "DD-PBE0": 4.53, "HISS": 4.13, "HSE06, relaxed": 3.59}], "agreement": {"margin": 0.05, "all methods": {"on_each_member's_sign": {"agree": 7, "disagree": 0}, "on_each_pair's_order": {"agree": 19, "disagree": 0, "too_close_to_tell": 2}}, "HSE06 against r²SCAN": {"on_each_member's_sign": {"agree": 7, "disagree": 0}, "on_each_pair's_order": {"agree": 20, "disagree": 0, "too_close_to_tell": 1}, "mean_difference": 0.529, "mean_absolute_difference_as_percent_of_the_mean_size": 13.9, "mean_absolute_difference_in_changes_between_members_as_percent_of_their_mean_size": 13.6}, "DD-PBE0 against r²SCAN": {"on_each_member's_sign": {"agree": 7, "disagree": 0}, "on_each_pair's_order": {"agree": 20, "disagree": 0, "too_close_to_tell": 1}, "mean_difference": 1.56, "mean_absolute_difference_as_percent_of_the_mean_size": 41.2, "mean_absolute_difference_in_changes_between_members_as_percent_of_their_mean_size": 20.3}, "HISS against r²SCAN": {"on_each_member's_sign": {"agree": 7, "disagree": 0}, "on_each_pair's_order": {"agree": 19, "disagree": 0, "too_close_to_tell": 2}, "mean_difference": 1.36, "mean_absolute_difference_as_percent_of_the_mean_size": 35.9, "mean_absolute_difference_in_changes_between_members_as_percent_of_their_mean_size": 37.0}, "HSE06, relaxed against r²SCAN": {"on_each_member's_sign": {"agree": 7, "disagree": 0}, "on_each_pair's_order": {"agree": 20, "disagree": 0, "too_close_to_tell": 1}, "mean_difference": 0.537, "mean_absolute_difference_as_percent_of_the_mean_size": 14.2, "mean_absolute_difference_in_changes_between_members_as_percent_of_their_mean_size": 13.1}}}, {"quantity": "the formation energy at charge +1, in eV", "methods_and_checks": ["Plane-wave PAW DFT in our DFT code, in periodic amorphous cells of about 72 metal atoms that a learned potential quenched and r²SCAN relaxed. r²SCAN found the structures, and the hybrids are single points there. DD-PBE0 has 1/ε∞ of exact exchange, and HISS is a double range-separated hybrid. Each site is an O that was chosen for having the largest share of its cell's highest filled level in r²SCAN. \"HSE06, relaxed\" is no single point, but has each structure converged again in HSE06. At each charge DFT relaxed starting structures about the site. Where a first round of those gave a form of the wanted sort, with an even number of electrons, a learned potential proposed more. The lowest form of that sort was taken, which needn't be the lowest in the cell. Where hops were searched, it then settled, step by step, into any lower minimum that it reaches with its charge kept, either over less than 0.2 eV or, if that minimum is no hop away, by a way no higher than its lowest hop. The film wasn't annealed about it. No atom comes or goes, and charge 0 is the perfect film. At +2 two O are bonded, as a peroxide. The first starts lay within about 3.5 Å of the chosen O, and were followed wherever they relaxed to. At +1 one hole is trapped, within 4.2 Å of the chosen O, and may lie on other atoms. A single hole counts as trapped if two atoms have at least 0.45 of its spin in r²SCAN, by Hirshfeld's moments. r²SCAN tends to spread a hole, and to distort the film too little about it. It may find none where a hybrid would, and the hybrids' single points may bind one too weakly. That, or a missed form, would make the correlation energy U too low. So a hole was also relaxed in HSE06 directly, with the metals pushed back from one O near the defect, and the spin set there. It began from r²SCAN's lowest minimum, or from the form with no hole, and r²SCAN's starts may include its result. In \"HSE06, relaxed\", levels and comparisons between sites take the lower of the two forms, unless that hole went over 4.2 Å away. Where it's over 0.1 eV the lower, those comparisons leave out the other methods' values that involve this charge, as a film's means always do. They leave out those values in every method where HSE06's hole didn't stay at the defect, and r²SCAN's lies over 0.2 eV above one that spread or went elsewhere. A formation energy has the Fermi level at the same method's conduction edge and has Kumagai and Oba's correction for a charge's images. A level (q/q′) is the Fermi level at which those charges' lowest forms tie. Unless they say otherwise, levels are counted from the same method's conduction edge in the perfect cell, with its atoms at rest, so a positive one is in the band. The valence edge is that cell's highest filled level, and a level under it means that the holes would rather be in the band. Two charges' forms may lie at different places, and what is calculated from both then includes the energy of that move. A site that has no such form, as one that traps nothing, has no value. At 30 sites of ten such defects in three compositions, r²SCAN's search was repeated with up to twice the starts and other random shakes. Of their 55 forms, 51 kept their energy within 0.05 eV. The other four differed by 0.3 to 0.5 eV (20 to 35% of r²SCAN's mean gap), two each way, so a search can miss a lower form. In cells four times as large, relaxed again in r²SCAN at the lower cutoff and with no new search, 55 formation energies moved by 0.13 eV, and 39 levels by 0.12 (root mean squares; both about 9% of that gap). Those of charged added O, of two holes and of two trapped electrons moved by up to 0.5. One lone hole spread further there. At the same structures, 16 r²SCAN levels differed in VASP by 0.04 eV, and 47 formation energies by 0.08 (root mean squares; 3 and 6% of that gap). From each method's conduction edge, 27 two-electron levels of added O, and of N, F or Cl in an O's place, lay on average 0.60 eV higher in r²SCAN than in the RPA with G₀W₀'s edge, and 0.42 higher in HSE06 (20 and 14% of G₀W₀'s gap). DD-PBE0's and HISS's differed from the RPA's by 2 and 4% of it (root mean squares). No energy or level of this defect in an amorphous film was compared with a measurement, so those and their trends with composition are unchecked. We found no sound measured energy of a peroxide of In, Ga or Zn. In crystals, the enthalpies of making Li₂O₂, SrO₂ and BaO₂ from their metals' oxides and O₂ were compared with measured ones, at 298 K and with r²SCAN's harmonic modes. HSE06's were too high by 0.29 eV for each added O (a root mean square; 49% of their size), which misses our bar of 0.2 eV, DD-PBE0's by 49%, HISS's by 41% and r²SCAN's by 27%. HSE06's changes between metals were off by 17% of the measured changes, within our bar of 50%. In crystalline β-Ga₂O₃ a spin resonance is put down to a hole that traps itself on one O, though that is disputed. r²SCAN's search found none there, which is a miss. HSE06's direct relaxation was added after that, and so doesn't count, but traps one, with its level 0.14 eV (3% of the gap) over the valence edge. HSE06's gap of amorphous InGaZnO₄ is 21% under measured ones, and DD-PBE0's and HISS's are 8 to 9% over."], "members": [{"member": "cell 1, site 110", "r²SCAN": 2.06, "HSE06": 2.51, "DD-PBE0": 3.03, "HISS": 2.97, "HSE06, relaxed": 2.5}, {"member": "cell 2, site 87", "HSE06, relaxed": 2.34}, {"member": "cell 3, site 87", "HSE06, relaxed": 2.2}, {"member": "cell 4, site 139", "HSE06, relaxed": 2.42}, {"member": "cell 5, site 147", "r²SCAN": 1.76, "HSE06": 2.55, "DD-PBE0": 3.18, "HISS": 3.19, "HSE06, relaxed": 2.38}, {"member": "cell 6, site 81", "HSE06, relaxed": 2.62}], "agreement": {"margin": 0.05, "all methods": {"on_each_member's_sign": {"agree": 2, "disagree": 0}, "on_each_pair's_order": {"agree": 0, "disagree": 1}}, "r²SCAN against HSE06, relaxed": {"on_each_member's_sign": {"agree": 2, "disagree": 0}, "on_each_pair's_order": {"agree": 1, "disagree": 0}, "mean_difference": -0.53, "mean_absolute_difference_as_percent_of_the_mean_size": 21.7, "mean_absolute_difference_in_changes_between_members_as_percent_of_their_mean_size": 150.0}, "HSE06 against HSE06, relaxed": {"on_each_member's_sign": {"agree": 2, "disagree": 0}, "on_each_pair's_order": {"agree": 0, "disagree": 0, "too_close_to_tell": 1}, "mean_difference": 0.09, "mean_absolute_difference_as_percent_of_the_mean_size": 3.7, "mean_absolute_difference_in_changes_between_members_as_percent_of_their_mean_size": 133.3}, "DD-PBE0 against HSE06, relaxed": {"on_each_member's_sign": {"agree": 2, "disagree": 0}, "on_each_pair's_order": {"agree": 0, "disagree": 1}, "mean_difference": 0.665, "mean_absolute_difference_as_percent_of_the_mean_size": 27.3, "mean_absolute_difference_in_changes_between_members_as_percent_of_their_mean_size": 225.0}, "HISS against HSE06, relaxed": {"on_each_member's_sign": {"agree": 2, "disagree": 0}, "on_each_pair's_order": {"agree": 0, "disagree": 1}, "mean_difference": 0.64, "mean_absolute_difference_as_percent_of_the_mean_size": 26.2, "mean_absolute_difference_in_changes_between_members_as_percent_of_their_mean_size": 283.3}}}]}